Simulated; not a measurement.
{"formula": "BaIn2P2", "space_group": "P2_1/m", "property": "Bader charges", "method": {"name": "r²SCAN+rVV10, with Bader's analysis of the density", "program": "our DFT code", "known_error": "In our tests on over 100 crystals, our DFT code's and VASP's mean charges of an element differed by 0.01 e in the median, and by about 0.3 e at most, in perchlorates, where our DFT code's match a calculation with all the electrons."}, "notes": ["Sites are numbered by element in the order of the structure's list, and are given only where an element's atoms differ by 0.05 e or more.", "A Bader charge is not an oxidation state: in a salt it's usually smaller, and in an alloy it also counts how the atoms share the space.", "Our own script averages the atoms' charges, and gives any maximum of the density on a bond between two like atoms of a non-metal or metalloid to those atoms."], "caution": "The crystal's structure or ground state is in some doubt; see the notes after the results.", "structure": {"cell": {"a": 10.021, "b": 4.187, "c": 13.033, "beta": 95.29}, "sites": [["Ba", "2e", 0.0531, 0.25, 0.3441], ["Ba", "2e", 0.6603, 0.25, 0.9105], ["In", "2e", 0.0531, 0.25, 0.9044], ["In", "2e", 0.2729, 0.25, 0.7832], ["In", "2e", 0.4544, 0.25, 0.3367], ["In", "2e", 0.6876, 0.25, 0.4668], ["P", "2e", 0.1074, 0.25, 0.1057], ["P", "2e", 0.1755, 0.25, 0.5892], ["P", "2e", 0.5768, 0.25, 0.1627], ["P", "2e", 0.7033, 0.25, 0.6666]], "relaxed_in": "r²SCAN+rVV10", "starting_structure": "a measured one from the Crystallography Open Database"}, "values": {"mean_charges_e": {"Ba": 1.37, "In": 0.58, "P": -1.27}, "charges_of_unlike_sites_e": {"In1": 0.48, "In2": 0.62, "In3": 0.61, "In4": 0.63, "P1": -1.28, "P2": -1.28, "P3": -1.28, "P4": -1.23}, "mean_basin_volumes_Å3": {"Ba": 27.6, "In": 24.1, "P": 30.2}}, "ground_state": {"method": "r²SCAN+rVV10", "program": "our DFT code", "energy_above_hull_meV_per_atom": 0, "magnetic_order": "none"}, "notes_on_the_results": {"notes": ["The remaining notes are on the crystal's structure and ground state.", "Learned potentials relaxed some other structures of this formula and put them higher, and DFT didn't calculate them, so one may still be lower.", "At its size, the gap in r²SCAN+rVV10 is typically 20 to 40% too narrow, by our tests, and can be under half the real one."]}, "run_times": {"this_property": ["Our DFT code, r²SCAN+rVV10 single point with Bader charges (20 atoms, 72 k-points): 19 s on 16 vCPUs (AMD EPYC)."]}}